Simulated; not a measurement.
{"formula": "Na3MoO4Cl", "space_group": "P4/nmm", "property": "an insulator's band gap by Slater's half-occupation idea, a semilocal stand-in for GW", "method": {"name": "the DFT-1/2 method, starting from the crystal as relaxed in r²SCAN", "program": "VASP 6.6.1; Quantum ESPRESSO 7.5 for the free atoms' tabulated potentials", "run_in": "PBEsol-1/2", "in_general": "Ferreira, Marques and Teles's method (2008) adds to PBEsol the change in an atom's potential on losing half an electron, cut off to give the widest gap. It is self-consistent, without spin–orbit coupling. Against Tran and Blaha's measured gaps (2017), ours average 0.3 eV too wide for 32 semiconductors (at worst 1.0), and too narrow for five wide-gap oxides (0.5), seven wide-gap halides (1.0), and copper(I) oxide and halides (0.9). Quantum ESPRESSO's atomic code gives that change in the potential, and VASP the levels. Our own scripts trim the change, add it to the PAW data, choose the shells and radii, and find the band edges.", "caveats": ["Its base functional and its rule for d shells were kept here partly because the alternatives overshot measured gaps further, and this crystal may have been among those compared."]}, "structure": {"origin_choice": 2, "cell": {"a": 7.456, "c": 5.304}, "sites": [["Na", "2c", 0.25, 0.25, 0.3566], ["Na", "4d", 0, 0, 0], ["Mo", "2b", 0.75, 0.25, 0.5], ["O", "8i", 0.25, 0.5602, 0.299], ["Cl", "2c", 0.25, 0.25, 0.8415]], "relaxed_in": "r²SCAN", "starting_structure": "a measured one from the Crystallography Open Database"}, "values": {"band_gap_in_PBEsol-1/2_in_eV": 5.49, "excess_of_the_least_direct_gap_over_the_band_gap_in_PBEsol-1/2_in_eV": 0.04}, "notes_on_the_results": {"notes": ["Band gap in PBEsol-1/2, by VASP, on the structure that r²SCAN gave: 5.49 eV, indirect, from Z to Γ. The least direct gap is 5.53 eV, at Γ.", "In plain PBEsol, the valence top's projection on the atoms' orbitals is 91% O p. Cl 3p held at least a quarter of the top at a later stage, once another shell had been corrected. Half an electron was taken from each of O 2p and Cl 3p.", "The radii were scanned on a coarser k-mesh, where plain PBEsol gives a gap of 4.37 eV. Each shell was scanned with the other kept shells corrected. With O 2p's potential cut off at 1.23, 1.44 and 1.69 Å, the gap is 5.40, 5.48 and 4.76 eV, against 4.36 without it, so 1.35 Å was taken, at the peak of a curve through those. With Cl 3p's potential cut off at 1.71, 2.00 and 2.34 Å, the gap is 5.31, 5.49 and 5.49 eV, against 3.33 without it, so 2.16 Å was taken, at the peak of a curve through those.", "With the correction, the projection is 95% O p at the valence top, and 72% Mo d and 25% O p at the conduction bottom.", "Band gap in r²SCAN itself, by our DFT code in the ground state: 4.80 eV, indirect, from Z to Γ."]}, "run_times": {"this_calculation": ["VASP, PBEsol-1/2 ground state and band-edge search, with the coarser runs that choose the correction (18 atoms, 45 k-points): 6.4 min on 16 vCPUs (AMD EPYC)."]}}